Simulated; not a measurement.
{"material": "amorphous SiO₂/largely crystalline HfO₂ with an oxide layer of 50% Al and 50% Y", "family": "dipole layers between amorphous silica and largely crystalline hafnia", "design": {"dopant": "Y", "codopant": "Al", "share": 50}, "added_cations_1e14_per_cm2": {"Al": 3.63, "Y": 3.63}, "method": "Learned potentials made this structure. NEP89 quenched the two films, and PET-MAD relaxed them, and then, with every mass set to 25 u, melted the middle of the stack at 5000 K, held it at 3200 K for 4.5 ps, cooled it to 1400 K in 9 ps and then to 100 K, and relaxed it. r²SCAN at 500 eV (PAW, Γ point, dipole correction) then relaxed it for up to 12 steps, towards 0.12 eV/Å. Atoms tagged 0 stayed where the potentials put them, and those tagged 2 moved as one body. The undoped stacks' and crystalline oxides' values were calculated beforehand in the DFT code, with the same PAW files. A threshold shift is the vacuum step of a blank, which is the same stack with a layer of HfO₂, less this stack's.", "check_against_measurements": "This method missed its check: for six elements, differences between mean shifts were 0.32 V off, where 0.25 was allowed and predicting no change gives 0.44. That supports a large change's direction, and not its size. The other quantities are unchecked. Measured with Al alone, in other stacks: +40 mV for each 10¹⁴/cm² (Suarez-Segovia et al., IEEE Electron Device Letters), and +0.12 V for 0.56 nm of its oxide (Zheng et al., IEEE Transactions on Electron Devices, 2022). Measured with Y alone, in other stacks: −0.14 V for 0.1 nm of its oxide, and −0.22 V for 0.7 nm (Zheng et al., IEEE Transactions on Electron Devices, 2022).", "limits": "There is no silicon channel, gate metal or fixed charge, and the layer was put at the interface by hand. The potentials have no explicit long-range electrostatics. PET-MAD's energies favour large dipoles more than r²SCAN's do, so it probably exaggerates differences between layers. The slab's free faces can set its gap. The melt's height is fixed by an assumed volume for each oxide, which the added thickness mostly repeats.", "note": "This is one small glass. Its step scatters from glass to glass by 0.6 to 1.2 V, depending on the layer, so only the mean of many is a prediction. A state's shares are as the DFT code divides it among the atoms, and another division would give other shares.", "zero_of_the_shifts": "The blank only adds HfO₂ to HfO₂, which should shift nothing, yet its vacuum step lies 0.26 ± 0.05 V from that of the stack with no layer, for an unknown cause. So the zero of these shifts is unsure by about that much, and those from the blank were mostly more negative than the measured ones. This layer's mean shift is negative from the blank and positive from the stack with no layer, so the calculation doesn't show which way it moves a threshold.", "threshold_shift_of_all_cells_V": {"mean": -0.181, "standard_error": 0.07, "cells": 128, "mean_from_the_stack_with_no_layer": 0.084}, "r2SCAN": {"vacuum_step_hafnia_less_silica_eV": -1.001, "slab_gap_eV": 4.391, "highest_filled_state_shares": {"O": 0.95, "Si": 0.0, "Hf": 0.05, "Al": 0.0, "Y": 0.0}, "lowest_empty_state_shares": {"O": 0.53, "Si": 0.02, "Hf": 0.32, "Al": 0.08, "Y": 0.06}, "threshold_shift_V": -0.592, "largest_force_left_eV_per_angstrom": 0.097, "dopants": {"Al": {"effective_coordination_number": 3.93, "oxygen_bond_angstrom": 1.784, "share_of_its_oxygens_on_Si": 0.15, "share_of_its_oxygens_on_Hf": 0.77}, "Y": {"effective_coordination_number": 5.51, "oxygen_bond_angstrom": 2.301, "share_of_its_oxygens_on_Si": 0.5, "share_of_its_oxygens_on_Hf": 0.45}}, "Si_O_Si_bridges": 42, "oxygens_on_one_Si": 12, "O_O_bonds": 0}, "structure_from_the_learned_potentials": {"cell_angstrom": [10.5, 10.5, 29.0], "elements": "O O O Si O O Si O O Si Si Si O O Si Si O Si O Si O Si Si Si O O Si O Si O O O Si Si O O Si O O Si O O Si O O O O O O O O O O Si O Si Si O O Si O O O O O O O O Si O O O O O O O Hf Hf Hf Hf Hf Hf O Hf O Hf O O O O Hf O Hf O O O Hf O O Hf O O O O O O Hf Hf O O O O Hf Hf O O O O O O O O O O Hf O O O O O Hf Hf Hf Hf O Hf O Hf O O O O O Hf O O Al O Al Al O O O O O O Y Y O O Y Al O Y", "tags": "10010000100000111011110111110010001010000100001011110011000110000111010121122221211111121222112222112211111121212121211121222121221122221212122111111111111111111111", "positions_angstrom": [[2.161, 2.288, 11.964], [1.394, 6.51, 7.726], [8.62, 4.161, 5.468], [0.991, 5.648, 10.795], [8.257, 10.079, 9.008], [5.277, 7.773, 5.94], [3.845, 8.242, 6.508], [9.301, 0.424, 6.907], [4.635, 8.41, 10.413], [4.896, 7.31, 9.219], [1.675, 0.043, 9.094], [8.517, 4.153, 8.596], [9.757, 8.275, 7.64], [2.667, 0.768, 8.057], [8.361, 10.075, 10.659], [6.257, 1.49, 11.379], [5.599, 2.066, 12.736], [6.628, 7.547, 6.794], [4.542, 5.964, 10.036], [2.821, 3.229, 10.873], [3.742, 2.336, 9.916], [7.851, 8.076, 12.696], [4.367, 3.67, 6.511], [4.012, 9.764, 11.061], [9.898, 9.835, 11.191], [10.291, 5.067, 11.72], [8.632, 5.155, 11.62], [9.047, 9.003, 13.506], [2.022, 5.938, 6.343], [6.277, 7.185, 8.361], [7.451, 8.903, 11.353], [3.202, 4.806, 6.377], [3.911, 0.792, 7.046], [8.727, 9.536, 7.558], [6.323, 2.531, 10.092], [3.847, 7.892, 8.112], [10.456, 9.537, 12.723], [3.892, 2.138, 6.088], [4.679, 3.568, 8.1], [0.535, 7.675, 8.446], [0.061, 2.708, 6.637], [0.472, 0.358, 13.48], [7.195, 4.681, 6.139], [7.486, 8.92, 6.726], [1.434, 8.998, 8.69], [0.747, 5.16, 5.626], [8.367, 6.692, 12.101], [3.81, 9.864, 6.266], [0.342, 6.844, 9.875], [7.778, 0.919, 11.366], [3.714, 9.624, 12.661], [3.924, 4.157, 11.732], [7.202, 4.192, 7.677], [10.064, 4.243, 6.288], [7.652, 4.261, 12.51], [3.888, 5.764, 11.521], [5.148, 2.332, 9.029], [7.341, 6.294, 6.077], [0.371, 0.977, 8.893], [2.912, 2.672, 15.918], [2.585, 10.322, 10.449], [2.702, 7.331, 5.754], [9.688, 4.899, 7.739], [8.979, 2.593, 8.713], [5.714, 4.137, 5.661], [2.316, 6.312, 11.62], [3.337, 1.287, 16.678], [8.331, 4.883, 10.02], [9.943, 1.676, 7.761], [4.581, 6.303, 12.864], [5.21, 1.019, 8.042], [5.221, 0.33, 10.885], [10.006, 0.789, 23.532], [4.765, 7.165, 16.573], [6.876, 4.652, 15.484], [1.256, 3.182, 21.516], [3.009, 4.599, 21.997], [1.256, 1.937, 23.104], [8.262, 7.181, 23.107], [8.784, 3.872, 16.029], [6.508, 4.6, 21.996], [8.267, 8.352, 19.291], [6.49, 9.622, 19.852], [6.529, 5.868, 17.119], [2.938, 4.243, 19.692], [2.954, 0.506, 18.505], [6.505, 7.212, 18.942], [8.268, 8.431, 21.524], [1.453, 9.454, 17.939], [1.258, 5.71, 21.716], [10.009, 9.846, 22.01], [1.26, 8.431, 21.523], [8.226, 3.378, 19.255], [10.009, 4.301, 19.888], [10.012, 8.478, 23.486], [3.008, 8.48, 23.48], [8.258, 1.934, 23.102], [3.006, 3.232, 23.472], [7.829, 7.275, 16.572], [3.16, 5.862, 17.291], [10.007, 3.23, 23.477], [4.757, 0.461, 21.713], [9.116, 2.235, 15.007], [10.048, 5.148, 15.449], [8.42, 1.355, 19.118], [1.126, 5.793, 17.843], [4.802, 8.252, 19.451], [1.102, 3.788, 18.826], [4.759, 5.714, 21.709], [10.098, 9.75, 19.814], [6.505, 3.231, 23.468], [6.48, 2.672, 18.144], [3.006, 9.848, 22.006], [10.038, 0.653, 18.231], [3.012, 6.037, 23.525], [6.544, 4.387, 19.979], [8.26, 0.458, 21.717], [9.876, 2.892, 17.662], [0.087, 8.019, 15.935], [1.306, 1.659, 18.846], [3.007, 0.791, 23.528], [6.205, 9.734, 16.0], [1.255, 0.459, 21.719], [4.755, 3.188, 21.513], [6.507, 9.849, 22.005], [9.898, 7.269, 19.306], [6.509, 6.038, 23.524], [2.48, 3.789, 17.019], [8.263, 3.182, 21.515], [8.26, 5.711, 21.713], [7.992, 8.844, 15.576], [4.899, 3.453, 19.304], [4.756, 1.937, 23.098], [4.761, 7.184, 23.103], [10.008, 6.036, 23.529], [10.009, 4.597, 22.001], [3.102, 7.167, 18.942], [1.259, 7.182, 23.108], [4.511, 9.579, 17.927], [6.51, 8.48, 23.477], [2.998, 9.544, 19.974], [4.759, 8.436, 21.521], [6.505, 0.791, 23.526], [1.179, 8.096, 19.441], [4.849, 4.871, 17.799], [0.15, 0.262, 16.211], [4.608, 8.921, 16.271], [8.43, 9.678, 17.658], [0.116, 1.408, 14.833], [0.567, 6.335, 16.144], [2.951, 9.146, 15.498], [2.274, 6.366, 15.529], [1.69, 2.206, 14.927], [4.055, 3.051, 14.821], [1.025, 8.38, 12.87], [8.1, 4.826, 17.806], [2.837, 7.687, 13.663], [3.28, 1.317, 13.392], [4.464, 1.501, 19.23], [6.92, 8.017, 14.001], [5.77, 4.162, 13.58], [1.234, 9.312, 16.175], [1.788, 4.325, 10.172], [6.453, 0.541, 18.106]]}, "structure_after_r2SCAN": {"cell_angstrom": [10.5, 10.5, 29.0], "elements": "O O O Si O O Si O O Si Si Si O O Si Si O Si O Si O Si Si Si O O Si O Si O O O Si Si O O Si O O Si O O Si O O O O O O O O O O Si O Si Si O O Si O O O O O O O O Si O O O O O O O Hf Hf Hf Hf Hf Hf O Hf O Hf O O O O Hf O Hf O O O Hf O O Hf O O O O O O Hf Hf O O O O Hf Hf O O O O O O O O O O Hf O O O O O Hf Hf Hf Hf O Hf O Hf O O O O O Hf O O Al O Al Al O O O O O O Y Y O O Y Al O Y", "tags": "10010000100000111011110111110010001010000100001011110011000110000111010121122221211111121222112222112211111121212121211121222121221122221212122111111111111111111111", "positions_angstrom": [[2.145, 2.253, 11.897], [1.394, 6.51, 7.726], [8.62, 4.161, 5.468], [0.995, 5.611, 10.732], [8.257, 10.079, 9.008], [5.277, 7.773, 5.94], [3.845, 8.242, 6.508], [9.301, 0.424, 6.907], [4.639, 8.38, 10.423], [4.896, 7.31, 9.219], [1.675, 0.043, 9.094], [8.517, 4.153, 8.596], [9.757, 8.275, 7.64], [2.667, 0.768, 8.057], [8.36, 10.074, 10.636], [6.269, 1.474, 11.338], [5.561, 2.018, 12.677], [6.628, 7.547, 6.794], [4.529, 5.933, 9.957], [2.804, 3.199, 10.821], [3.746, 2.301, 9.897], [7.939, 8.059, 12.638], [4.367, 3.67, 6.511], [4.07, 9.792, 10.99], [9.926, 9.874, 11.078], [10.331, 4.986, 11.666], [8.682, 5.146, 11.584], [9.092, 9.098, 13.367], [2.022, 5.938, 6.343], [6.277, 7.185, 8.361], [7.475, 8.872, 11.306], [3.202, 4.806, 6.377], [3.911, 0.792, 7.046], [8.727, 9.536, 7.558], [6.333, 2.55, 10.08], [3.847, 7.892, 8.112], [10.51, 9.594, 12.589], [3.892, 2.138, 6.088], [4.679, 3.568, 8.1], [0.535, 7.675, 8.446], [0.061, 2.708, 6.637], [0.553, 0.415, 13.342], [7.195, 4.681, 6.139], [7.486, 8.92, 6.726], [1.434, 8.998, 8.69], [0.747, 5.16, 5.626], [8.506, 6.701, 12.045], [3.81, 9.864, 6.266], [0.324, 6.825, 9.856], [7.791, 0.908, 11.37], [3.823, 9.691, 12.591], [3.905, 4.143, 11.656], [7.202, 4.192, 7.677], [10.064, 4.243, 6.288], [7.684, 4.276, 12.461], [3.869, 5.742, 11.428], [5.148, 2.332, 9.029], [7.341, 6.294, 6.077], [0.371, 0.977, 8.893], [2.775, 2.95, 15.594], [2.617, 10.314, 10.426], [2.702, 7.331, 5.754], [9.688, 4.899, 7.739], [8.979, 2.593, 8.713], [5.714, 4.137, 5.661], [2.311, 6.293, 11.539], [3.189, 1.482, 16.21], [8.332, 4.91, 9.995], [9.943, 1.676, 7.761], [4.603, 6.303, 12.737], [5.21, 1.019, 8.042], [5.302, 0.304, 10.74], [9.955, 1.051, 23.123], [4.71, 7.41, 16.18], [6.83, 4.916, 15.18], [1.206, 3.444, 21.107], [2.958, 4.862, 21.589], [1.205, 2.199, 22.695], [8.211, 7.444, 22.698], [8.736, 4.12, 15.667], [6.458, 4.863, 21.588], [8.132, 8.508, 18.783], [6.454, 9.855, 19.418], [6.469, 6.117, 16.786], [2.908, 4.55, 19.306], [2.893, 0.739, 18.085], [6.331, 7.375, 18.68], [8.217, 8.693, 21.116], [1.448, 9.677, 17.534], [1.207, 5.972, 21.308], [9.958, 10.108, 21.601], [1.209, 8.693, 21.115], [8.173, 3.641, 18.876], [9.94, 4.565, 19.504], [9.961, 8.74, 23.078], [2.957, 8.742, 23.071], [8.207, 2.197, 22.693], [2.955, 3.494, 23.064], [7.837, 7.655, 16.698], [3.094, 6.119, 17.018], [9.956, 3.493, 23.069], [4.706, 0.723, 21.305], [9.026, 2.45, 14.659], [9.962, 5.449, 15.116], [8.363, 1.634, 18.764], [1.05, 6.056, 17.536], [4.731, 8.534, 19.078], [1.055, 4.007, 18.525], [4.709, 5.976, 21.3], [10.108, 10.019, 19.413], [6.454, 3.493, 23.059], [6.438, 2.943, 17.722], [2.955, 10.11, 21.598], [9.981, 0.931, 17.894], [2.962, 6.299, 23.117], [6.487, 4.636, 19.57], [8.209, 0.72, 21.309], [9.834, 3.155, 17.292], [-0.049, 8.295, 15.676], [1.275, 1.91, 18.483], [2.956, 1.053, 23.12], [6.235, 9.949, 15.651], [1.204, 0.721, 21.31], [4.704, 3.45, 21.105], [6.456, 10.111, 21.597], [9.817, 7.537, 18.959], [6.458, 6.3, 23.116], [2.413, 4.034, 16.737], [8.212, 3.444, 21.107], [8.209, 5.973, 21.305], [8.108, 9.05, 15.411], [4.85, 3.702, 18.907], [4.705, 2.199, 22.689], [4.71, 7.446, 22.695], [9.957, 6.298, 23.121], [9.958, 4.859, 21.593], [3.044, 7.44, 18.59], [1.208, 7.445, 22.7], [4.474, 9.849, 17.522], [6.46, 8.742, 23.069], [2.952, 9.831, 19.572], [4.708, 8.698, 21.113], [6.454, 1.053, 23.118], [1.086, 8.369, 19.06], [4.803, 5.123, 17.416], [0.077, 0.512, 15.894], [4.615, 9.171, 15.897], [8.406, 10.025, 17.293], [0.035, 1.644, 14.514], [0.468, 6.604, 15.875], [2.917, 9.417, 15.142], [2.171, 6.641, 15.276], [1.531, 2.552, 14.627], [3.969, 3.298, 14.561], [1.069, 8.433, 12.709], [8.059, 5.085, 17.426], [2.903, 7.761, 13.472], [3.232, 1.281, 13.374], [4.404, 1.765, 18.768], [7.058, 7.961, 13.972], [5.711, 4.192, 13.393], [1.176, 9.57, 15.793], [1.795, 4.3, 10.09], [6.411, 0.813, 17.702]]}, "run_times": ["melt and quench of 2 cells with the learned potential PET-MAD, 64 runs (164 atoms): 1,967 to 5,320 s each on 4 vCPUs (AMD EPYC, Intel Xeon).", "r²SCAN relaxation, 128 runs (164 atoms): 101 to 835 s each on 16 vCPUs (AMD EPYC, Intel Xeon).", "HSE06 single point, 4 runs (164 atoms): 487 to 615 s each on 16 vCPUs (AMD EPYC)."]}